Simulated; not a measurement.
{"formula": "Sb2Te3", "space_group": "R-3m", "property": "relaxed structure and ground state", "method": {"name": "r²SCANh", "program": "dft", "in_general": "The crystal is relaxed with density functional theory in a plane-wave PAW code, using r²SCANh, a hybrid of r²SCAN with a tenth of exact exchange, with spin. DFT starts from a learned potential's guess (PET-MAD or PET-OMat) where that lies near the starting structure, and from the starting structure too where the guess goes far. A few collinear magnetic orders are tried wherever a moment survives, and the relaxation keeps the starting symmetry unless such an order lowers it. All this is at 0 K, for perfectly ordered crystals, without zero-point energy, spin–orbit coupling, a Hubbard U or long-range dispersion forces. Here r²SCAN relaxes each crystal first and searches its magnetic orders. r²SCANh then relaxes it again on a coarser k-mesh, and its energy is corrected to the usual mesh by the change that r²SCAN shows between the two. That leaves an error of about 2 meV per atom in an insulator, and up to 20 in a metal. Where both functionals give a crystal no moments and a gap of over 0.15 eV, and r²SCAN shows that the coarser mesh displaces its structure, that is corrected in the same way.", "caveats": ["Spin–orbit coupling, which is left out, may narrow this gap. In our tests on 257 tellurides, pooled over methods from PBE and r²SCAN to hybrids and G₀W₀, it took 0.2 eV off the gap in the median, and up to 0.6."]}, "values": {"volume_Å3_per_atom": 34.12, "density_g_per_cm3": 6.1, "formation_energy_eV_per_atom": -0.124, "band_gap_eV": 0.84, "least_direct_gap_eV": 0.84, "magnetic_order": "none"}, "structure": {"cell": {"a": 4.284, "c": 32.202}, "sites": [["Sb", "6c", 0, 0, 0.3949], ["Te", "3a", 0, 0, 0], ["Te", "6c", 0, 0, 0.2195]], "relaxed_in": "r²SCANh", "starting_structure": "a measured one from the Crystallography Open Database", "before_relaxation": {"space_group": "R-3m", "cell": {"a": 4.264, "c": 30.458}, "sites": [["Sb", "6c", 0, 0, 0.3988], ["Te", "3a", 0, 0, 0], ["Te", "6c", 0, 0, 0.2128]]}}, "measured": ["Measured at 302 K: a = 4.264 Å and c = 30.458 Å (Anderson and Krause, Acta Crystallographica B, 1974; COD 9007590). The relaxed volume is 6.7% larger. In the measured cell, the relaxed fractional coordinates put every atom within 0.21 Å of its measured place."], "notes_on_the_results": {"notes": ["Relaxed Sb₂Te₃: space group R-3m, 5 atoms in the primitive cell, 34.12 Å³ per atom, 6.10 g/cm³", "Neighbours: Sb has 6 Te (3 at 2.99 and 3 at 3.17 Å) [SbTe₆ octahedron, angles 85 to 92°]. Te1 has 6 Sb at 3.17 Å. Te2 has 3 Sb at 2.99 Å.", "The strongest bonds, judged by their lengths, form layers, and the shortest contact between those is Te–Te at 4.20 Å.", "DFT ends in this structure both from the starting structure and from a learned potential's guess. Those two relaxations were in r²SCAN, from whose result r²SCANh went on.", "Formation energy: −0.124 eV per atom, from rhombohedral Sb (space group R-3m) and trigonal Te (space group P3_121).", "Magnetism: no moments.", "r²SCAN had relaxed the crystal to 34.20 Å³ per atom.", "Band gap (r²SCANh): 0.84 eV, direct, at Γ. Spin–orbit coupling, which is left out, may narrow this gap. In our tests on 257 tellurides, pooled over methods from PBE and r²SCAN to hybrids and G₀W₀, it took 0.2 eV off the gap in the median, and up to 0.6. On this structure r²SCAN's gap is 0.57 eV, and direct."]}, "run_times": {"this_calculation": ["r²SCAN single point, 4 runs (5 atoms): from 2 s (50 k-points) to 26 s (64 k-points, spin-polarised) on 4 vCPUs (Intel Xeon), summing to 53 s.", "r²SCAN relaxation, 5 runs (5 atoms): from 13 s (64 k-points, 6 steps) to 2.4 min (338 k-points, 8 steps) on 4 vCPUs (Intel Xeon), summing to 6.0 min.", "r²SCANh relaxation (5 atoms, 50 k-points, 6 steps): 3.7 min on 16 vCPUs (Intel Xeon).", "r²SCAN single point with band energies, 3 runs (5 atoms, 169 k-points): from 4 s (bands at 11 k-points) to 9 s (bands at 88 k-points) on 4 vCPUs (Intel Xeon), summing to 18 s.", "r²SCANh single point (5 atoms, 100 k-points): 42 s on 16 vCPUs (Intel Xeon).", "r²SCANh single point with band energies (5 atoms, 100 k-points, bands at 6 k-points): 5.3 min on 16 vCPUs (Intel Xeon).", "Together these used 3.1 vCPU-hours."]}}